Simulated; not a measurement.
{"film": "amorphous In–Ga–Zn oxide (In:Ga:Zn = 2:2:1)", "defect": "none", "method": "Plane-wave PAW DFT in VASP 6.6.1, with the potentials In_d, Ga_d_GW, Zn, O and H, at 450 eV, in a periodic amorphous cell of about 72 metal atoms, made self-consistent at the one k-point (¼, ¼, ¼). Each run begins with a rough one in PBEsol, which in a charged cell gives a BRMIX warning, as it starts from neutral atoms. Every run is a single point at a structure that r²SCAN relaxed in our DFT code, in a cell that a learned potential had quenched. r²SCAN and LAK are meta-GGAs, and HSE06 is a screened hybrid. A quadrupole coupling, as NMR sees it, is C_Q = eQV_zz/h, where V_zz is the largest principal value in size of the electric field gradient at the nucleus, with the atoms at rest and no spin. η is that tensor's asymmetry, from 0 to 1, and near 1 the sign of C_Q means little. Q is 2.85783 for ²H, −25.58 for ¹⁷O, 772 for ¹¹⁵In, 107 for ⁷¹Ga and 122 for ⁶⁷Zn, in mb (Pyykkö, Mol. Phys. 116, 1328, 2018), the last good to 8%. The cores are frozen, so their polarisation is left out. Semicore r²SCAN frees the s and p shells under the metals' d shells, with their _sv_GW potentials at 520 eV. In, Ga and Zn count as bonded to O within 2.65, 2.35 and 2.5 Å, and to H within 2.45, 2.2 and 2.25, and H to O within 1.3.", "film's_making": "The film is modelled by 8 cubic, periodic and stoichiometric cells of 168 atoms, with no surface and no hydrogen of their own. A learned potential cooled each from a melt, at 10 K/ps from 1,900 to 700 K, at no pressure. r²SCAN relaxed the cells to zero pressure, though a cube keeps a shear stress of about 1 GPa, and aged them: it put a vacancy (neutral, and +2) or a proton at each O, or a hydride beside each metal atom, relaxed, undid that and relaxed again, and kept any form that was over 0.04 eV lower with no O–O or metal–metal bond. A wider search can still find lower ones. A sputtered or ALD film isn't made so, and its structure may differ.", "known_errors": "Against PySCF's r²SCAN with all electrons in 11 small molecules, the gradients at In, Ga and Zn were on average 10 to 12% too small with the usual potentials, and 2 to 4% with semicore ones, which free the next s and p shells. With either they were about 4% too small at O, and 3% too large at H. In four cells of amorphous InGaZnO₄, semicore potentials raised In's by 10%, Ga's by 9% and Zn's by 4%. No value here is corrected for that. In five defects' cells with the usual potentials, a cutoff of 600 eV or four k-points moved an element's in r²SCAN by under 1% on average. No larger cell was tried, and no second code has repeated a film.", "lab_check": "Against seven measured couplings of Zn, Ga and O in crystalline oxides and hydroxides, r²SCAN's median miss was 20%, which misses our bar of 15%, LAK's 20% and HSE06's 18%. r²SCAN's were 20 to 26% too small at three Ga, 43% at the one Zn, and up to 17% too large at three O. With semicore potentials, which we tried afterwards, its median miss was 18%. We found none at In or H, or in a film.", "series": "Quadrupole couplings: perfect cells of amorphous In–Ga–Zn oxide (In:Ga:Zn = 2:2:1)", "cell": {"name": "cell 6", "atoms": "In28 Ga28 Zn14 O98", "side_Å": 13.03, "film's_density_g/cm³": 5.88}, "¹¹⁵In": {"columns": "the atom (and its neighbours), its shortest and longest bonds in Å, C_Q in MHz in r²SCAN, LAK, HSE06 and semicore r²SCAN, and η in r²SCAN", "rows": ["0 (4 O) 2.03 2.08 -227 -222 -240 -252 0.32", "1 (6 O) 2.06 2.43 -276 -275 -292 -285 0.47", "2 (6 O) 2.06 2.45 -197 -196 -208 -208 0.75", "3 (6 O) 2.06 2.64 -151 -151 -158 -165 0.56", "4 (5 O) 2.04 2.35 -337 -335 -358 -361 0.44", "5 (5 O) 2.04 2.19 -227 -225 -239 240 0.92", "6 (5 O) 2.04 2.32 -148 -145 -159 -171 0.22", "7 (6 O) 2.06 2.45 341 339 359 364 0.42", "8 (5 O) 2.11 2.25 -169 -166 -180 -184 0.88", "9 (6 O) 2.12 2.63 207 202 217 228 0.98", "10 (5 O) 2.09 2.27 171 167 180 196 0.83", "11 (6 O) 2.04 2.62 250 248 262 271 0.57", "12 (5 O) 2.02 2.20 128 126 136 144 0.43", "13 (5 O) 2.05 2.27 -157 -156 -164 -169 0.95", "14 (5 O) 2.07 2.18 250 247 264 275 0.54", "15 (6 O) 2.06 2.61 298 296 310 312 0.51", "16 (5 O) 2.04 2.33 -232 -229 -247 -257 0.44", "17 (6 O) 2.09 2.39 225 223 235 244 0.68", "18 (5 O) 2.05 2.25 401 394 423 453 0.77", "19 (5 O) 2.07 2.33 -73 -70 -76 -75 0.81", "20 (5 O) 2.06 2.19 209 206 219 229 0.48", "21 (5 O) 2.08 2.17 178 174 188 196 0.48", "22 (5 O) 2.07 2.27 -165 -163 -176 -183 0.72", "23 (5 O) 2.04 2.53 -221 -218 -234 -240 0.31", "24 (5 O) 2.07 2.28 -202 -197 -215 -217 0.85", "25 (5 O) 2.03 2.21 333 330 351 354 0.78", "26 (6 O) 2.12 2.34 -137 -136 -144 -161 0.70", "27 (5 O) 2.06 2.21 -207 -205 -221 229 0.96"], "mean_size_of_C_Q_MHz": {"all": {"r²SCAN": 218, "LAK": 216, "HSE06": 231, "semicore r²SCAN": 238}, "the 18 with 5 O": {"r²SCAN": 211, "LAK": 208, "HSE06": 224, "semicore r²SCAN": 232}, "the 9 with 6 O": {"r²SCAN": 232, "LAK": 230, "HSE06": 243, "semicore r²SCAN": 248}}}, "⁷¹Ga": {"columns": "the atom (and its neighbours), its shortest and longest bonds in Å, C_Q in MHz in r²SCAN, LAK, HSE06 and semicore r²SCAN, and η in r²SCAN", "rows": ["28 (5 O) 1.89 2.00 20.1 20.2 21.2 22.1 0.71", "29 (4 O) 1.81 1.88 14.0 14.3 14.7 -14.9 0.90", "30 (4 O) 1.81 1.95 -20.8 -20.9 -21.6 -22.5 0.89", "31 (4 O) 1.84 1.88 15.6 15.4 16.1 17.0 0.73", "32 (4 O) 1.81 1.88 -16.7 -16.7 -17.6 -18.5 0.48", "33 (4 O) 1.83 1.87 14.8 14.7 15.4 16.1 0.35", "34 (4 O) 1.80 1.88 15.0 15.0 15.6 15.9 0.67", "35 (5 O) 1.88 2.31 -10.1 -10.3 -10.5 -11.2 0.67", "36 (4 O) 1.81 1.89 16.0 16.0 16.6 17.2 0.86", "37 (5 O) 1.84 2.24 16.3 16.4 17.0 17.4 0.71", "38 (5 O) 1.87 2.12 16.1 16.2 16.6 17.8 0.83", "39 (4 O) 1.84 1.89 16.4 16.2 16.9 18.1 0.36", "40 (4 O) 1.80 1.88 19.2 19.2 19.9 20.6 0.88", "41 (4 O) 1.82 1.91 24.9 24.9 25.9 27.0 0.65", "42 (5 O) 1.85 2.04 -20.3 -20.5 -21.1 -21.9 0.34", "43 (5 O) 1.87 1.97 16.2 16.4 16.9 17.6 0.20", "44 (4 O) 1.82 1.86 -17.3 -17.3 -18.1 -18.9 0.55", "45 (5 O) 1.85 2.04 -16.8 -16.9 -17.4 -17.7 0.90", "46 (5 O) 1.88 2.08 13.7 13.7 14.1 14.9 0.71", "47 (4 O) 1.80 1.86 -16.5 -16.5 -17.1 -17.9 0.72", "48 (4 O) 1.82 1.91 18.6 18.6 19.3 20.2 0.73", "49 (4 O) 1.84 1.93 12.3 12.4 12.8 13.2 0.88", "50 (4 O) 1.83 1.89 -11.6 -11.7 -12.2 -12.8 0.52", "51 (4 O) 1.81 1.89 21.3 21.2 21.9 23.4 0.41", "52 (5 O) 1.87 2.14 -11.2 -11.2 -11.6 -12.2 0.33", "53 (4 O) 1.82 1.89 12.6 12.7 13.1 14.0 0.23", "54 (4 O) 1.83 1.88 -12.8 -12.7 -13.3 -13.7 0.50", "55 (4 O) 1.85 1.87 17.3 17.2 17.8 19.0 0.07"], "mean_size_of_C_Q_MHz": {"all": {"r²SCAN": 16.2, "LAK": 16.3, "HSE06": 16.9, "semicore r²SCAN": 17.6}, "the 19 with 4 O": {"r²SCAN": 16.5, "LAK": 16.5, "HSE06": 17.2, "semicore r²SCAN": 17.9}, "the 9 with 5 O": {"r²SCAN": 15.6, "LAK": 15.7, "HSE06": 16.3, "semicore r²SCAN": 17.0}}}, "⁶⁷Zn": {"columns": "the atom (and its neighbours), its shortest and longest bonds in Å, C_Q in MHz in r²SCAN, LAK, HSE06 and semicore r²SCAN, and η in r²SCAN", "rows": ["56 (5 O) 1.97 2.19 -9.5 -9.7 -9.9 -10.3 0.83", "57 (4 O) 1.93 2.11 25.5 25.7 25.9 26.4 0.68", "58 (5 O) 1.99 2.44 -16.5 -16.9 -17.1 -17.0 0.88", "59 (4 O) 1.88 2.13 -22.2 22.5 -23.1 -22.5 0.99", "60 (4 O) 1.91 1.96 5.9 6.1 6.2 6.1 0.94", "61 (4 O) 1.89 1.99 11.9 12.1 12.5 -12.7 0.91", "62 (6 O) 2.02 2.31 15.5 15.9 15.7 16.7 0.93", "63 (4 O) 1.85 2.13 -31.3 -31.5 -32.8 -32.0 0.54", "64 (4 O) 1.88 2.01 13.4 13.5 13.7 14.2 0.53", "65 (4 O) 1.91 2.09 19.8 20.3 20.3 20.7 0.95", "66 (5 O) 1.90 2.47 31.1 31.6 31.7 31.6 0.93", "67 (5 O) 1.99 2.43 -21.8 -22.3 -22.5 -21.5 0.53", "68 (4 O) 1.89 2.16 29.1 29.7 29.8 29.9 0.69", "69 (5 O) 1.89 2.22 -31.5 -31.7 -32.7 -31.5 0.94"], "mean_size_of_C_Q_MHz": {"all": {"r²SCAN": 20.4, "LAK": 20.7, "HSE06": 21.0, "semicore r²SCAN": 20.9}, "the 8 with 4 O": {"r²SCAN": 19.9, "LAK": 20.2, "HSE06": 20.5, "semicore r²SCAN": 20.6}, "the 5 with 5 O": {"r²SCAN": 22.1, "LAK": 22.4, "HSE06": 22.8, "semicore r²SCAN": 22.4}}}, "¹⁷O": {"columns": "the atom (and its neighbours), its shortest and longest bonds in Å, C_Q in MHz in r²SCAN, LAK, HSE06 and semicore r²SCAN, and η in r²SCAN", "rows": ["70 (InGa2Zn) 1.87 2.39 3.76 3.59 3.90 3.77 0.29", "71 (Ga2Zn2) 1.92 2.13 -3.30 -3.16 -3.46 -3.32 0.76", "72 (InGa2) 1.80 2.14 5.22 4.83 5.44 5.23 0.37", "73 (InGa2Zn) 1.88 2.30 4.63 4.42 4.77 4.62 0.61", "74 (In2Zn2) 1.96 2.20 2.01 1.89 2.09 2.00 0.78", "75 (InGaZn) 1.88 2.04 5.17 4.91 5.31 5.15 0.73", "76 (InGa2Zn) 1.88 2.26 3.08 2.91 3.21 3.09 0.95", "77 (In2Ga) 2.00 2.12 3.45 3.16 3.64 3.42 0.69", "78 (In2Ga) 1.80 2.15 5.27 4.84 5.56 5.27 0.39", "79 (In3) 2.07 2.11 5.18 4.69 5.48 5.15 0.60", "80 (In3) 2.04 2.07 4.51 3.93 4.89 4.51 0.04", "81 (InGa2) 1.86 2.18 3.63 3.34 3.83 3.65 0.90", "82 (In2Ga) 1.91 2.11 5.19 4.79 5.39 5.18 0.52", "83 (InGa2) 1.88 2.14 6.23 5.83 6.46 6.24 0.29", "84 (InGa2) 1.83 2.19 -2.48 2.36 -2.58 -2.50 0.98", "85 (In3Zn) 2.02 2.35 -1.91 -1.82 -1.99 -1.89 0.71", "86 (InGaZn) 1.86 2.09 2.88 2.59 3.10 2.88 0.57", "87 (In2Ga) 1.86 2.10 4.88 4.46 5.14 4.87 0.64", "88 (InGaZn) 1.89 2.12 6.04 5.67 6.25 6.03 0.49", "89 (InGa3) 1.86 2.61 4.56 4.23 4.73 4.58 0.52", "90 (In3Zn) 2.08 2.47 4.12 3.98 4.28 4.10 0.20", "91 (InGa2) 1.84 2.27 5.32 5.01 5.49 5.34 0.62", "92 (In2Ga) 1.82 2.11 4.97 4.55 5.25 4.96 0.49", "93 (In2Ga) 1.89 2.25 4.44 4.11 4.67 4.44 0.55", "94 (In2Ga2) 1.88 2.45 4.44 4.22 4.56 4.44 0.55", "95 (In4) 2.05 2.33 2.24 2.10 2.35 2.22 0.54", "96 (InGaZn2) 1.87 2.33 4.06 3.81 4.25 4.07 0.76", "97 (Ga2Zn) 1.83 1.94 5.65 5.24 5.83 5.65 0.63", "98 (In2Ga) 1.87 2.09 3.77 3.40 4.04 3.76 0.54", "99 (InGa2) 1.92 2.14 5.68 5.35 5.92 5.69 0.47", "100 (InGaZn2) 1.90 2.21 2.92 2.68 3.02 2.93 0.34", "101 (InGaZn2) 1.91 2.16 1.89 1.71 2.02 1.89 0.82", "102 (InGaZn) 1.82 2.11 -3.15 -3.01 -3.25 -3.16 0.34", "103 (In2Ga) 1.83 2.17 5.07 4.54 5.37 5.08 0.66", "104 (InGa2Zn) 1.85 2.62 -4.06 -3.85 -4.23 -4.08 0.46", "105 (InGa2) 1.83 2.17 4.80 4.43 5.02 4.82 0.42", "106 (In2Ga) 1.92 2.17 4.86 4.61 5.04 4.86 0.58", "107 (Ga3) 1.84 1.89 4.67 4.39 4.83 4.69 0.18", "108 (In2Ga) 1.81 2.45 4.54 4.24 4.73 4.53 0.22", "109 (In3Zn) 2.04 2.43 3.86 3.61 4.04 3.85 0.75", "110 (In2GaZn) 1.98 2.22 -2.45 -2.41 -2.51 -2.44 0.65", "111 (In2Ga) 1.81 2.09 5.23 4.87 5.47 5.23 0.15", "112 (InGaZn) 1.84 2.05 5.44 5.10 5.66 5.44 0.54", "113 (Ga2Zn) 1.82 1.97 5.01 4.58 5.22 5.01 0.56", "114 (InGaZn) 1.89 2.12 5.56 5.19 5.76 5.57 0.20", "115 (InGaZn) 1.82 2.17 4.50 4.15 4.70 4.51 0.65", "116 (InGa2) 1.85 2.15 5.00 4.64 5.21 5.01 0.43", "117 (In2Ga) 1.88 2.19 4.74 4.32 5.04 4.74 0.60", "118 (GaZn2) 1.83 1.91 5.04 4.62 5.23 5.05 0.19", "119 (InGaZn) 1.84 2.06 4.77 4.28 5.06 4.77 0.56", "120 (InGa2) 1.81 2.13 5.41 4.99 5.64 5.42 0.59", "121 (In2Ga) 1.84 2.22 5.01 4.69 5.21 5.02 0.16", "122 (In3Ga) 1.97 2.33 -2.33 -2.18 -2.46 -2.33 0.57", "123 (In2Ga) 1.93 2.17 4.95 4.62 5.18 4.96 0.50", "124 (InGa2) 1.85 2.09 5.20 4.95 5.37 5.21 0.56", "125 (InGaZn) 1.84 2.05 5.27 4.85 5.48 5.27 0.36", "126 (In3Zn) 2.04 2.37 -5.06 -4.76 -5.33 -5.03 0.65", "127 (In2Ga) 1.89 2.12 5.58 5.24 5.78 5.58 0.84", "128 (In2Ga2) 1.90 2.28 2.78 2.79 2.73 2.78 0.76", "129 (InGaZn) 1.85 2.05 5.22 4.90 5.38 5.22 0.19", "130 (Ga3) 1.85 2.04 5.15 4.86 5.30 5.16 0.90", "131 (InGaZn2) 1.83 2.21 -3.71 -3.49 -3.87 -3.72 0.77", "132 (In2GaZn) 1.95 2.15 -1.99 -1.85 -2.08 -2.00 0.37", "133 (In2GaZn) 2.03 2.13 -2.45 -2.35 -2.55 -2.45 0.91", "134 (InGaZn) 1.80 2.13 5.06 4.64 5.30 5.06 0.28", "135 (In2Ga) 1.86 2.27 5.06 4.66 5.29 5.06 0.26", "136 (In2Zn) 1.93 2.06 -4.35 -4.00 -4.66 -4.32 0.99", "137 (In3Ga) 2.04 2.36 2.88 2.73 3.03 2.89 0.60", "138 (Ga2Zn) 1.81 2.08 4.90 4.60 5.06 4.90 0.16", "139 (InGa2Zn) 1.82 2.31 2.42 2.29 2.53 2.42 0.97", "140 (In2Ga2) 1.88 2.36 -4.00 -3.81 -4.09 -4.00 0.68", "141 (In3Zn) 2.09 2.19 2.28 2.12 2.46 2.27 0.48", "142 (Ga2Zn2) 1.89 2.17 4.23 3.97 4.41 4.23 0.89", "143 (In2GaZn) 1.93 2.30 2.14 2.07 2.16 2.12 0.44", "144 (In2Zn) 1.89 2.17 3.51 3.21 3.68 3.51 0.37", "145 (InGa2Zn) 1.98 2.29 -2.46 -2.39 -2.55 -2.47 0.74", "146 (GaZn2) 1.82 1.97 4.42 3.95 4.63 4.42 0.54", "147 (In3Ga) 1.93 2.53 3.46 3.19 3.64 3.47 0.71", "148 (In2Ga) 1.85 2.12 4.43 3.96 4.75 4.43 0.54", "149 (In2Ga2) 1.83 2.64 -3.11 -2.89 -3.26 -3.10 0.99", "150 (InGa2Zn) 1.87 2.43 -3.39 -3.31 -3.46 -3.39 0.95", "151 (In3Zn) 1.99 2.17 1.95 1.77 2.11 1.95 0.54", "152 (InGa2) 1.86 2.14 3.36 3.10 3.53 3.37 0.58", "153 (InGaZn2) 1.87 2.25 -2.68 -2.50 -2.79 -2.68 0.74", "154 (InGaZn2) 1.81 2.44 2.93 2.78 3.06 2.94 0.85", "155 (In2Ga) 1.83 2.20 3.83 3.51 4.03 3.83 0.68", "156 (InGaZn2) 1.87 2.27 -3.62 -3.48 -3.77 -3.64 0.27", "157 (InGa2) 1.83 2.16 3.71 3.53 3.83 3.72 0.61", "158 (In2GaZn) 1.93 2.24 -2.84 -2.69 -3.00 -2.83 0.67", "159 (In2Ga) 1.89 2.09 4.73 4.41 4.91 4.72 0.29", "160 (In2Zn) 1.89 2.06 5.45 5.06 5.71 5.44 0.59", "161 (Ga2Zn) 1.83 1.93 5.78 5.30 5.99 5.78 0.53", "162 (In2Ga) 1.85 2.15 2.84 2.50 3.05 2.84 0.81", "163 (In2GaZn) 1.90 2.63 4.16 3.73 4.40 4.16 0.67", "164 (In2Zn) 1.85 2.07 4.36 3.92 4.61 4.36 0.29", "165 (InGa2) 1.88 2.19 3.54 3.33 3.67 3.54 0.22", "166 (Ga2Zn) 1.86 1.97 5.19 4.83 5.40 5.20 0.29", "167 (In2Ga) 1.81 2.21 5.00 4.55 5.26 5.02 0.66"], "mean_size_of_C_Q_MHz": {"all": {"r²SCAN": 4.12, "LAK": 3.83, "HSE06": 4.3, "semicore r²SCAN": 4.12}, "the 60 with 3 metals": {"r²SCAN": 4.73, "LAK": 4.37, "HSE06": 4.94, "semicore r²SCAN": 4.73}, "the 38 with 4 metals": {"r²SCAN": 3.16, "LAK": 2.99, "HSE06": 3.29, "semicore r²SCAN": 3.16}}}, "run_times": ["r²SCAN ground state, with core levels and field gradients, in VASP (168 atoms): 792 s on 16 vCPUs (Intel Xeon).", "LAK ground state, with core levels and field gradients, in VASP (168 atoms): 1,017 s on 16 vCPUs (AMD EPYC).", "HSE06 ground state, with core levels and field gradients, in VASP (168 atoms): 2,807 s on 16 vCPUs (Intel Xeon).", "semicore r²SCAN ground state, with core levels and field gradients, in VASP (168 atoms): 2,304 s on 16 vCPUs (Intel Xeon)."]}